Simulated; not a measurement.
{"formula": "Zr11Co4Al9", "space_group": "Cmmm", "property": "relaxed structure and formation energy", "method": {"name": "r²SCAN", "program": "dft", "known_error": "On magnetic metals in our tests, it missed measured formation enthalpies by 0.08 eV per atom and volumes by 2% on average. Its competing phases and elements may have used any of our builds. Put on one zero, their energies agreed within 0.13 meV per atom in nine of ten, but about one magnetic run in fifty ended in another state."}, "notes": ["A learned potential took the relaxation's first steps, and DFT finished it. No distortion of lower symmetry was looked for, except any that an order of spins or orbitals brings, so the crystal may be unstable against one.", "The hull is built from a list of measured and predicted phases of these elements, in the same method. Most of those were relaxed by a learned potential and then loosely by DFT, which in a few left the potential's cell as it was.", "In our tests the cohesive energies of 22 transition metals missed by 0.4 eV per atom on average, and a compound carries its elements' errors in proportion.", "The states at the Fermi level are averaged over about 0.1 eV.", "A label such as Zr1 counts that element's sites, in the structure's order.", "The formation energy is relative to ω-Zr (lower in r²SCAN than its usual form), ferromagnetic fcc Co (lower in r²SCAN than its usual form) and fcc Al.", "Our list of phases has no other structure of this formula, so none was compared.", "r²SCAN puts the magnetic metals Cr, Fe and Co too low in energy beside many of their compounds, so one that has been made can seem unstable, most of all where that element is among its competing phases. In our tests, the formation energies of CoSb, Co₂P, Zr₂Co, HfCo₂, FeGe, FeSi and Cr₃Si lay about 0.1 to 0.2 eV per atom above measured ones, but those of Pt's alloys with Cr or Fe (CrPt₃, FePt, FePt₃ and Fe₃Pt) lay about as far below.", "r²SCAN can give a metal moments that are too large, or that the real one lacks, and can choose the wrong order."], "values": {"formation_energy_eV_per_atom": -0.485, "energy_above_hull_meV_per_atom": 30, "cohesive_energy_eV_per_atom": 5.23, "band_gap_eV": 0.0, "states_at_fermi_level_per_eV_per_atom": 0.47, "unenhanced_sommerfeld_coefficient_mJ_per_K2_per_mol_of_atoms": 1.12, "density_g_per_cm3": 5.69, "volume_Å3_per_atom": 18.01, "magnetic_order": "antiferromagnetic", "kind_of_order_is_decided_in_this_method": true, "net_moment_μB_per_formula_unit": 0.0, "dimensions_of_bonding": 3, "is_polar": false, "nearest_neighbours_Å": {"Zr–Co": 2.59, "Co–Al": 2.69, "Al–Al": 2.73, "Zr–Al": 2.89}, "neighbours": {"Zr1": "8 Al at 2.91 Å and 4 Zr (2 at 3.19 and 2 at 3.23 Å) [cuboctahedron]", "Zr2 and Zr4": "4 Co at 2.65 to 2.66 Å, 6 Al at 2.96 to 3.07 Å and 4 Zr at 3.23 to 3.51 Å", "Zr3": "8 Al (4 at 3.03 and 4 at 3.11 Å) and 5 Zr (2 at 3.17, 1 at 3.19 and 2 at 3.23 Å)", "Zr5": "2 Co at 2.59 Å (77° apart), 6 Al (2 at 2.89, 2 at 2.94 and 2 at 3.05 Å) and 4 Zr (1 at 3.09, 1 at 3.17 and 2 at 3.23 Å)", "Co": "6 Zr (2 at 2.59, 2 at 2.65 and 2 at 2.66 Å) and 3 Al (1 at 2.69, 1 at 2.74 and 1 at 2.92 Å)", "Al1": "4 Co at 2.92 Å, 8 Zr (4 at 2.96 and 4 at 2.97 Å) and 2 Al at 3.23 Å", "Al2": "3 Al (1 at 2.73 and 2 at 3.23 Å), 1 Co at 2.74 Å and 8 Zr at 2.94 to 3.06 Å [anticuboctahedron]", "Al3": "1 Co at 2.69 Å, 3 Al (1 at 2.82 and 2 at 3.23 Å) and 8 Zr at 2.89 to 3.11 Å [anticuboctahedron]"}, "shortest_distances_of_other_pairs_Å": {"Co–Co": 3.23}, "lowest_mixture_of_other_formulas": [{"formula": "Zr4Al3", "space_group": "P6/mmm", "share_of_atoms": 0.613, "formation_energy_eV_per_atom": -0.512, "structure_is_from": "the Materials Project"}, {"formula": "Co2ZrAl", "space_group": "Fm-3m", "share_of_atoms": 0.333, "formation_energy_eV_per_atom": -0.513, "structure_is_from": "the Materials Project"}, {"formula": "Zr6Al7", "space_group": "R-3m", "share_of_atoms": 0.054, "formation_energy_eV_per_atom": -0.558, "structure_is_by_analogy": true}], "energy_above_that_mixture_meV_per_atom": 30}, "structure": {"cell": {"a": 13.315, "b": 20.121, "c": 3.227}, "sites": [["Zr", "2a", 0, 0, 0], ["Zr", "4g", 0.3131, 0, 0], ["Zr", "4i", 0, 0.1586, 0], ["Zr", "4i", 0, 0.3766, 0], ["Zr", "8p", 0.2369, 0.1738, 0], ["Co", "8q", 0.1558, 0.3977, 0.5], ["Al", "2c", 0.5, 0, 0.5], ["Al", "8q", 0.1024, 0.2663, 0.5], ["Al", "8q", 0.1483, 0.0702, 0.5]], "relaxed_in": "r²SCAN", "before_relaxation": {"source": "a calculated one from the Alexandria database", "space_group": "Cmmm", "cell": {"a": 13.282, "b": 20.069, "c": 3.268}, "sites": [["Zr", "2a", 0, 0, 0], ["Zr", "4g", 0.3144, 0, 0], ["Zr", "4i", 0, 0.1587, 0], ["Zr", "4i", 0, 0.3773, 0], ["Zr", "8p", 0.2383, 0.1729, 0], ["Co", "8q", 0.1564, 0.3972, 0.5], ["Al", "2c", 0.5, 0, 0.5], ["Al", "8q", 0.1028, 0.2658, 0.5], ["Al", "8q", 0.1481, 0.0703, 0.5]]}}, "notes_on_the_results": {"notes": ["The relaxed crystal is itself among the listed phases, one from Alexandria.", "Against the structure on which the magnetic orders were first compared, the lowest one's relaxation shifts atoms by up to 0.04 Å."]}, "run_times": {"relaxation_and_ground_state": ["The learned potential PET-OMat, first guess at the structure, which DFT may not use (24 atoms): 9 s on 4 vCPUs (AMD EPYC).", "r²SCAN single point, 2 runs (24 atoms, 24 k-points, spin-polarised): 53 to 66 s each on 4 vCPUs (Intel Xeon).", "r²SCAN single point, 23 runs: from 10 s (24 atoms, 108 k-points, light settings) to 2.1 min (48 atoms, 108 k-points, spin-polarised) on 16 vCPUs (Intel Xeon), summing to 24 min.", "r²SCAN relaxation, 4 runs: from 36 s (24 atoms, 108 k-points, 6 steps) to 3.1 min (48 atoms, 48 k-points, spin-polarised, 5 steps) on 16 vCPUs (Intel Xeon), summing to 6.2 min.", "r²SCAN single point with band energies (24 atoms, 216 k-points, bands at 192 k-points, spin-polarised): 1.8 min on 16 vCPUs (Intel Xeon).", "Together these used 8.6 vCPU-hours."]}}